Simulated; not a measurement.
{"formula": "MgNiO3", "space_group": "R-3", "property": "orbital make-up of the electronic states", "method": {"name": "r²SCAN+U (U = 2.4 eV on Ni), with Löwdin's projections of the states", "program": "our DFT code", "known_error": "In our tests on eleven compounds of Cr to Ni, VASP's U, which acts on other orbitals than our DFT code's, gave the d states 1 to 9 points more of the valence edge, in one made the lowest empty state another band's, and moved the d states' centre up by up to 0.4 eV and the anion's p down by up to 0.6 in the five where those were compared, while another choice of orbitals often changes a share by 10 to 60% of itself."}, "notes": ["Our DFT code projects the states on free atoms' orbitals, made orthogonal by Löwdin's method, and our own script averages over energy, so counts and shares are approximate.", "A shell's centre is the mean energy of the middle 80% of its filled states, over all its element's atoms, and its marks are the means around their 10% and 90% points. Its count includes its share of the bonds, so a formally empty shell has one too.", "What a shell has below the lowest energy that is counted, as in the 2s bands of N, O and F, is left out, so its count can be short.", "Energies are from the valence-band top, and states are counted down to −12 eV. A shell may have gaps between its marks, so its centre is a mean and needn't be a level. Weight in a distant band can pull a mark far out, and the centre too.", "The U lowers the filled states of the shell that it acts on and raises the empty ones, so these figures depend on its size.", "The shares of the highest filled and the lowest empty state are means over any states that are degenerate with them. Those within 0.3 eV can differ, since a flatter band nearby can outweigh that state.", "The rest of the states lies in shells that aren't named, such as most elements' outer s, or in no orbital, as between the atoms. Most metals' empty p shells aren't projected on, so their neighbours' counts and shares take in part of that weight.", "The remaining notes are on the crystal's structure and ground state.", "In a compound of low-spin Fe, Co or Ni without moments, the gap in r²SCAN+U can be too wide as well as too narrow."], "structure": {"cell": {"a": 4.879, "c": 13.52}, "sites": [["Mg", "6c", 0, 0, 0.1393], ["Ni", "6c", 0, 0, 0.3396], ["O", "18f", 0.0182, 0.3778, 0.923]], "relaxed_in": "r²SCAN+U (U = 2.4 eV on Ni)", "starting_structure": "a guess, made by putting other elements into another crystal's structure, and relaxing or resizing it with learned potentials"}, "values": {"filled_shells": {"Ni 3d": {"electrons_per_atom": 7.9, "centre_eV": -3.48, "lower_mark_eV": -5.5, "upper_mark_eV": -1.0}, "O 2p": {"electrons_per_atom": 5.1, "centre_eV": -2.5, "lower_mark_eV": -5.3, "upper_mark_eV": -0.3}}, "shares_within_0.3_eV_of_the_valence_band_top_percent": {"O 2p": 85, "Ni 3d": 14, "the rest": 1}, "shares_within_0.3_eV_of_the_conduction_band_bottom_percent": {"Ni 3d": 50, "O 2p": 45, "the rest": 6}, "shares_of_the_highest_filled_state_percent": {"O 2p": 83, "Ni 3d": 16, "the rest": 1}, "shares_of_the_lowest_empty_state_percent": {"Ni 3d": 50, "O 2p": 43, "the rest": 7}}, "ground_state": {"method": "r²SCAN+U", "program": "our DFT code", "energy_above_hull_meV_per_atom": 78, "magnetic_order": "none"}, "run_times": {"this_property": ["Our DFT code, r²SCAN+U single point with density of states (10 atoms, 6×6×6 k-mesh, 14×14×14 k-mesh for the density of states): 12 s on 16 vCPUs (AMD EPYC)."]}}